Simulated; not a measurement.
{"property": "adsorption energy", "adsorbate": "SiH3(NSi2H6)", "adsorbate_name": "trisilylamine", "adsorbate_formula": "H9NSi3", "surface": "bare Cu(100)", "series": ["Adsorption of the monoaminosilanes on bare Cu(100), changing the amino group"], "definition": "The energy of the slab with one adsorbate, less those of the relaxed clean slab and the free adsorbate, so that a negative one means binding. It has no zero-point, thermal or spin–orbit term.", "method": "Plane-wave PAW DFT, with a dipole correction and Gaussian smearing of 0.2 eV, extrapolated to none. r²SCAN+rVV10 relaxed the slabs at a cutoff of 570 eV with a shifted 2×2 mesh, and their energies are single points with a shifted 4×4 mesh. rev-vdW-DF2 and vdW-DF2 each relaxed the lowest structure and its references again, with no search of its own (so a looser form may be lower in it) and with the slab scaled to its own lattice, at 510 eV (570 for vdW-DF2). The free adsorbate is in a box, at Γ with 0.01 eV of smearing, relaxed from a conformer that the learned potential OrbMol chose. The DFT code's cutoffs are the middle of a smooth edge, and its single points have its search for lower electronic states. The slab's runs have no spin.", "slab": "The slab was cut from the bulk crystal, with 4 atomic layers. The lowest 2 are held at the bulk's places. Its cell has 64 Cu, and one adsorbate on one side, which is 0.99 per nm².", "search": "The learned potential PET-MAD with D3 and another learned potential proposed poses from 240 starts and 48 further moves. DFT took a few steps in 13 trials, and went on to relax 7. The search was for the whole molecule, and didn't look for its reactions, whose products may lie much lower. Starts were put in contact, so a barrier may lie between the gas and a structure here.", "known_errors": "Against 16 measured energies of NH₃ and small organic molecules on Cu, Ag, Au and Pt, r²SCAN+rVV10 failed our check. It missed them by 0.22 eV on average (31% of their mean), always binding too strongly, and changes between like cases by 0.22 eV (42%). The other methods' errors in the energies were 11% in rev-vdW-DF2, 34% in vdW-DF2 and 55% in RPBE (4 cases). None of those adsorbates had Si. Against the RPA on its own structures, on Cu, Ru, Mo and TiN, r²SCAN+rVV10 bound molecules more strongly by 0.42 eV on average (44%, in 38 cases), and atoms and radicals by 0.45 eV (12%, in 17). rev-vdW-DF2 did so by 21% and 13%. In 70 random cases, two searches that were at least as thorough as this one differed by over 0.05 eV in five (by up to 1.2 eV, or about 50%), and in a sixth only one of them found a minimum with the molecule whole. So a lower structure is missed in a few per cent or more. In 25 cases, 1.3 to 2 times the area moved the energy by 0.02 eV on average (1%), and 0.19 at most. On ten metallic faces two more held layers moved CO's and O's energies by 0.06 eV on average (2%), and by 0.13 at most.", "adsorption_energy_eV": {"r²SCAN+rVV10": -1.6, "rev-vdW-DF2": -0.96, "vdW-DF2": -0.51}, "agreement": "The 3 functionals agree on the sign. They span 1.09 eV, or 68% of r²SCAN+rVV10's value.", "lower_product_from_another_start": {"about": "So in r²SCAN+rVV10 the whole adsorbate is at best metastable. The barrier to this wasn't calculated and may be high, and other products may lie lower.", "binding": "It is split into H8NSi3 (bonded to the surface's Cu) and H (bonded to the surface's Cu). Within the adsorbate 1 Si–H bond opened.", "energy_from_the_same_zero_eV": {"r²SCAN+rVV10": -1.93, "rev-vdW-DF2": -1.28, "vdW-DF2": -0.15}}, "log10_of_the_desorption_rate_per_s": {"about": "Only an estimate, which takes the binding energy for the barrier. Its prefactor of 1e16 per second is assumed, and could be off by two or three powers of ten. Each 0.1 eV of error in the energy is about another, and r²SCAN+rVV10 mostly binds too strongly, so the true rate is probably higher, and may lie outside the range. A reaction may come first.", "150 °C": {"r²SCAN+rVV10": -3, "range_over_the_functionals": [-3, 10]}, "300 °C": {"r²SCAN+rVV10": 2, "range_over_the_functionals": [2, 12]}}, "in_r²SCAN+rVV10": {"geometry": {"about": "A bond here is a distance within 0.4 Å of the sum of two covalent radii, or 0.3 Å with H.", "binding": "2 of its Si are each bonded to 2 Cu of the surface; 4 of its H are each bonded to 1 Cu of the surface.", "bonds_to_the_surface": {"adsorbate Si (which had bonds to 3 H and 1 N) to surface Cu": {"ang": [2.35, 2.35, 2.36, 2.36], "bond_index_ICOBI": [0.24, 0.24, 0.24, 0.24]}, "adsorbate H (which had bonds to 1 Si) to surface Cu": {"ang": [1.6, 1.6, 1.6, 1.6], "bond_index_ICOBI": [0.14, 0.14, 0.14, 0.14]}}, "height_of_its_lowest_Si_over_the_outermost_Cu_ang": 2.06, "its_most_changed_bonds_free_and_adsorbed_ang": {"Si–H": [[1.484, 1.696], [1.485, 1.694], [1.484, 1.69], [1.484, 1.69]]}, "largest_move_in_the_slab_but_for_H_ang": {"Cu": 0.11}, "shortest_distance_to_its_periodic_images_ang": 4.81}, "parts_of_the_energy_eV": {"straining_the_slab": 0.1, "straining_the_adsorbate": 2.91, "between_its_periodic_images_without_the_slab": 0.0, "joining_the_two_in_those_shapes": -4.61}, "rVV10's_term_within_the_whole_eV": -0.55, "bader_charges_e": {"net_on_the_adsorbate's_atoms": -0.19, "at_its_closest_bonds_before_and_after": {"adsorbate Si (which had bonds to 3 H and 1 N)": [2.91, 2.44], "adsorbate H (which had bonds to 1 Si)": [-0.7, -0.53], "surface Cu": [-0.02, 0.02]}}, "dipole_of_the_free_adsorbate_debye": 0.01, "work_function_clean_and_covered_eV": [4.66, 4.4], "d_band_centre_of_the_clean_site_from_the_fermi_level_eV": {"Cu": -2.5}, "other_relaxed_structures": [{"binding": "1 of its Si is bonded to 4 Cu of the surface; 5 of its H are each bonded to 1 Cu of the surface; 1 of its Si is bonded to 1 Cu of the surface; its N is bonded to 1 Cu of the surface.", "closest_bonds": ["adsorbate Si (which had bonds to 3 H and 1 N) to surface Cu, 2.40 Å", "adsorbate Si (which had bonds to 3 H and 1 N) to surface Cu, 2.40 Å"], "energy_from_the_same_zero_eV": -1.57}, {"binding": "2 of its Si are each bonded to 2 Cu of the surface; 3 of its H are each bonded to 1 Cu of the surface; 2 of its H are each bonded to 2 Cu of the surface; its N is bonded to 1 Cu of the surface.", "closest_bonds": ["adsorbate Si (which had bonds to 3 H and 1 N) to surface Cu, 2.30 Å", "adsorbate Si (which had bonds to 3 H and 1 N) to surface Cu, 2.30 Å"], "energy_from_the_same_zero_eV": -1.54}], "structure": {"about": "In Å, from the slab's nearest atom, with z along the outward normal.", "cell_ang": [[10.07, 0.0, 0.0], [0.0, 10.07, 0.0], [0.0, 0.0, 26.0]], "adsorbate": ["Si -1.39 1.13 4.66", "H -0.01 1.22 5.20", "H -1.99 -0.17 5.06", "H -2.22 2.22 5.23", "Si -2.76 1.27 1.97", "N -1.31 1.27 2.93", "Si 0.15 1.27 1.99", "H -3.93 1.25 2.88", "H -2.83 2.90 1.55", "H -2.82 -0.37 1.54", "H 1.33 1.26 2.87", "H 0.23 -0.36 1.54", "H 0.22 2.90 1.55"], "nearest_atoms_of_the_slab": ["Cu 0.00 0.00 0.00", "Cu -2.62 0.00 0.00", "Cu 0.00 2.54 0.01", "Cu -2.62 2.55 0.00", "Cu -2.57 -2.51 -0.10", "Cu -0.05 -2.51 -0.10", "Cu -2.57 5.05 -0.10", "Cu -0.05 5.05 -0.10", "Cu 2.50 0.02 -0.12", "Cu 2.50 2.53 -0.12", "Cu -5.12 0.02 -0.12", "Cu -5.12 2.53 -0.12", "Cu 2.47 -2.50 -0.12", "Cu -5.09 -2.50 -0.12", "Cu 2.47 5.05 -0.12", "Cu -5.09 5.05 -0.12", "Cu 1.20 -1.24 -1.84", "Cu -3.82 -1.24 -1.84", "Cu 1.20 3.79 -1.84", "Cu -3.82 3.79 -1.84", "Cu -1.31 -1.22 -1.81", "Cu -1.31 3.76 -1.81", "Cu 1.19 1.27 -1.83", "Cu -3.81 1.27 -1.83"]}}, "as_the_other_functionals_relaxed_it": {"rev-vdW-DF2": {"lattice_longer_by_percent": 1.3, "bond_from_its_Si_to_Cu_ang": 2.4}, "vdW-DF2": {"lattice_longer_by_percent": 5.4, "binding": "Its H is near enough to the surface's Cu for a long or partial bond.", "distance_from_its_H_to_Cu_ang": 2.14}}, "orbital_levels_from_the_vacuum_eV": {"about": "An empty level within 1.2 eV of the vacuum is left out.", "r²SCAN+rVV10": {"free_adsorbate": {"highest_filled": -6.68}}}, "runs_below": "They are those on the slab with its adsorbate, and any that ran out of memory. The references' had like inputs, and are left out with their warnings. The first steps were stopped after six on purpose, which the DFT code can call a failure.", "run_times": ["relaxations with a learned potential, and not DFT (77 atoms): 16 s on one shared H100.", "search for poses with the learned potential PET-MAD-S 1.6.0 and D3 (77 atoms): 815 s on 16 vCPUs (AMD EPYC).", "r²SCAN+rVV10 first steps from several poses in the DFT code, 4 runs (77 atoms): 394 to 2,001 s each on 8 vCPUs (AMD EPYC, Intel Xeon).", "r²SCAN+rVV10 relaxation, 5 runs (77 atoms): 83 to 201 s each on 8 vCPUs (AMD EPYC, Intel Xeon).", "r²SCAN+rVV10 single point, 4 runs (77 atoms): 204 to 638 s each on 16 vCPUs (AMD EPYC, Intel Xeon).", "rev-vdW-DF2 relaxation, 2 runs (77 atoms): 126 to 195 s each on 8 vCPUs (AMD EPYC).", "rev-vdW-DF2 single point, 2 runs (77 atoms): 61 to 75 s each on 16 vCPUs (AMD EPYC).", "vdW-DF2 relaxation, 2 runs (77 atoms): 497 to 1,069 s each on 8 vCPUs (AMD EPYC).", "vdW-DF2 single point, 2 runs (77 atoms): 78 to 96 s each on 16 vCPUs (AMD EPYC)."]}